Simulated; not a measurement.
{"material": "amorphous Sc₀.₈Zr₀.₂O₁.₆ on 4H-SiC", "family": "amorphous insulators on GaN and silicon carbide", "design": {"channel": "4H-SiC", "host": "Sc", "guest": "Zr", "share": 0.2, "nitrogen": 0}, "what": "one cell of amorphous Sc₀.₈Zr₀.₂O₁.₆", "formula": "Sc32Zr8O64", "method": "Quenched from the melt with the learned potential PET-MAD, which also gave the vibrations, and relaxed with its cell in r²SCAN (our DFT code). The gap with vibrations is from one snapshot, so its difference from the gap at rest is noisy. A gap is at Γ. It passes over one filled level for every 20 anions, and up to as many empty ones that are spread over fewer than ten atoms. Our DFT code is version 0.2.0, and VASP is version 6.6.1, in our patched build r10. PET-MAD gives forces in two ways, as the gradient of its energy and by a quicker direct prediction, which needn't agree with it. This cell was quenched with the gradient, and the glasses in the method's own check against measurements with the direct forces. The optical permittivity is from r²SCAN in VASP.", "check_against_measurements": {"summary": "Barriers for holes were compared with 18 photoemission values from three groups, mostly of simple oxides on GaN. A change of insulator within one group's values was 0.63 eV off, against 1.03 eV for predicting no change, but among the metal oxides alone it was hardly better than predicting no change. Barriers for electrons failed the same check (1.6 eV off, no better than no change), and oxynitrides, the interface's own dipole and the other properties are unchecked.", "properties": {"barrier for holes": {"bar": "missed, with an error in a change of 0.63 eV, where 0.5 was allowed and predicting no change gives 1.03", "least_change_taken_as_resolved": "0.65 eV"}}, "failed": {"barrier for electrons": "an error in a change of 1.63 eV, against a bar of 0.50 and 1.60 for predicting no change"}}, "known_limit": "Against 12 measured cases on GaN and SiC, ten of this method's conduction edges were within about 0.8 eV, as often high as low. MgO's was about 3 eV too low, and that of an oxide of Al and Ti 1.5 eV too high. So a change in the barrier for electrons between insulators was no better than predicting none.", "caveats": ["By our own rule, a cell is partly crystallised if its cations' strongest Bragg peak is over half a perfect crystal's. Glassy ones have 0.15 to 0.4 of it, and some lie between.", "The hybrid's gaps of these glasses can miss those of real films by about 2 eV either way. Silica's is 9.9 eV against a measured 8.9 (Afanas'ev and Stesmans, 2000), and MgO's barriers on GaN are 2.3 eV for holes and 0.1 for electrons, against a measured 1.2 and 2.8 (Supardan and colleagues, 2019)."], "quench_ps": 14.4, "partly_crystallised": false, "density_g_cm3": 3.975, "optical_permittivity_zz": 4.24, "gap_ev": {"r2scan": 4.301, "hse06": 5.434, "dielectric_dependent_pbe0": 6.064, "dielectric_dependent_pbe0_with_vibrations": 5.793}, "cations": {"Sc": {"anions_around": 5.906, "median_bond_angstrom": 2.103}, "Zr": {"anions_around": 6.25, "median_bond_angstrom": 2.105}}, "largest_force_left_ev_angstrom": 0.013, "structure_from_learned_potential": {"lattice_angstrom": [[11.026, 0.0, 0.0], [0.0, 11.026, 0.0], [0.0, 0.0, 11.026]], "sites_fractional": [["O", 0.3628, 0.8344, 0.9853], ["Sc", 0.6016, 0.2647, 0.3435], ["Sc", 0.3003, 0.0034, 0.9742], ["O", 0.9867, 0.2273, 0.8642], ["Sc", 0.4192, 0.8214, 0.4768], ["O", 0.1126, 0.8566, 0.3866], ["O", 0.931, 0.2265, 0.1406], ["Sc", 0.305, 0.7666, 0.1436], ["O", 0.7054, 0.6121, 0.4953], ["O", 0.4847, 0.4686, 0.6644], ["Sc", 0.6456, 0.9879, 0.5119], ["O", 0.2004, 0.4191, 0.6864], ["O", 0.8236, 0.225, 0.6763], ["O", 0.5417, 0.094, 0.633], ["Zr", 0.7856, 0.6096, 0.9209], ["Sc", 0.9128, 0.868, 0.7037], ["O", 0.3805, 0.2307, 0.7373], ["O", 0.4528, 0.2894, 0.4616], ["Sc", 0.2195, 0.2712, 0.8085], ["O", 0.9793, 0.6495, 0.963], ["O", 0.6028, 0.2925, 0.8093], ["Sc", 0.5347, 0.775, 0.9904], ["O", 0.6672, 0.6469, 0.2507], ["Zr", 0.0645, 0.5361, 0.8437], ["O", 0.7633, 0.9307, 0.6427], ["O", 0.122, 0.8116, 0.1281], ["O", 0.9021, 0.729, 0.2763], ["O", 0.3482, 0.7477, 0.3205], ["O", 0.3647, 0.0043, 0.8082], ["O", 0.8909, 0.4382, 0.935], ["Sc", 0.739, 0.8079, 0.1997], ["Sc", 0.1386, 0.7798, 0.5513], ["Sc", 0.569, 0.5225, 0.1651], ["O", 0.9758, 0.0248, 0.3283], ["O", 0.7423, 0.1615, 0.4185], ["O", 0.7594, 0.1758, 0.9553], ["O", 0.4431, 0.2003, 0.2472], ["Sc", 0.9244, 0.8605, 0.4145], ["O", 0.2863, 0.8814, 0.5812], ["Sc", 0.6644, 0.0339, 0.0351], ["Zr", 0.293, 0.5759, 0.3572], ["O", 0.1601, 0.1579, 0.2721], ["O", 0.9474, 0.7369, 0.5614], ["O", 0.0994, 0.0547, 0.0578], ["O", 0.8139, 0.7182, 0.7607], ["Sc", 0.3219, 0.0626, 0.641], ["Sc", 0.4833, 0.0155, 0.2303], ["O", 0.5909, 0.668, 0.8477], ["Zr", 0.3028, 0.2605, 0.3538], ["Sc", 0.5421, 0.4771, 0.8512], ["Sc", 0.4067, 0.2487, 0.0746], ["O", 0.2634, 0.128, 0.4763], ["Sc", 0.517, 0.0988, 0.8185], ["Sc", 0.8278, 0.2929, 0.5111], ["O", 0.6476, 0.1249, 0.2005], ["Sc", 0.0872, 0.0979, 0.4616], ["O", 0.9468, 0.9888, 0.8302], ["O", 0.2085, 0.5962, 0.1797], ["Sc", 0.0247, 0.6563, 0.1453], ["Zr", 0.7923, 0.3128, 0.8307], ["O", 0.0133, 0.2499, 0.5227], ["O", 0.1627, 0.6629, 0.7452], ["O", 0.902, 0.4711, 0.4715], ["O", 0.4773, 0.0909, 0.0109], ["Sc", 0.5496, 0.5177, 0.4922], ["Sc", 0.809, 0.5605, 0.3264], ["O", 0.4001, 0.6304, 0.5221], ["O", 0.1633, 0.134, 0.7047], ["Sc", 0.1235, 0.2428, 0.1069], ["O", 0.6804, 0.4843, 0.0114], ["O", 0.2605, 0.1966, 0.9749], ["Sc", 0.8298, 0.3766, 0.1088], ["Sc", 0.08, 0.4334, 0.5358], ["Zr", 0.3116, 0.563, 0.6834], ["Sc", 0.8166, 0.0849, 0.261], ["Sc", 0.5246, 0.2847, 0.631], ["Sc", 0.3083, 0.4991, 0.039], ["O", 0.3084, 0.9644, 0.1809], ["O", 0.5587, 0.8341, 0.5873], ["O", 0.8263, 0.9775, 0.1067], ["O", 0.1711, 0.6072, 0.5033], ["Sc", 0.6451, 0.8178, 0.7391], ["O", 0.1609, 0.4239, 0.9466], ["O", 0.7325, 0.74, 0.0294], ["Sc", 0.9843, 0.1276, 0.7134], ["O", 0.9227, 0.5044, 0.1899], ["O", 0.4565, 0.4921, 0.3227], ["O", 0.7361, 0.4913, 0.7595], ["O", 0.4663, 0.406, 0.0257], ["Sc", 0.9312, 0.0879, 0.9828], ["O", 0.5793, 0.8899, 0.1368], ["O", 0.0074, 0.9737, 0.5788], ["O", 0.4981, 0.9703, 0.3989], ["O", 0.7005, 0.3972, 0.2521], ["Zr", 0.1264, 0.9675, 0.2207], ["O", 0.7582, 0.9207, 0.3576], ["O", 0.2695, 0.3449, 0.1638], ["Zr", 0.8328, 0.5862, 0.6202], ["O", 0.3625, 0.5407, 0.8565], ["O", 0.9724, 0.4851, 0.6941], ["O", 0.66, 0.3663, 0.5102], ["O", 0.2092, 0.4075, 0.4047], ["O", 0.6107, 0.9354, 0.8759], ["O", 0.4415, 0.6381, 0.0919]]}, "structure_after_r2scan": {"lattice_angstrom": [[11.27, -0.357, 0.349], [-0.357, 10.927, 0.124], [0.349, 0.124, 10.853]], "sites_fractional": [["O", 0.368, 0.8321, 0.9894], ["Sc", 0.6058, 0.2575, 0.3373], ["Sc", 0.3026, 0.9976, 0.9735], ["O", 0.0289, 0.2338, 0.8684], ["Sc", 0.4205, 0.8246, 0.4813], ["O", 0.0925, 0.8519, 0.3692], ["O", 0.935, 0.2217, 0.1423], ["Sc", 0.2965, 0.7701, 0.1532], ["O", 0.7196, 0.6267, 0.5173], ["O", 0.4888, 0.4718, 0.6565], ["Sc", 0.6491, 0.9916, 0.5088], ["O", 0.1934, 0.4131, 0.6954], ["O", 0.8201, 0.2398, 0.6909], ["O", 0.581, 0.1111, 0.631], ["Zr", 0.7928, 0.6048, 0.9288], ["Sc", 0.9168, 0.8805, 0.7023], ["O", 0.3751, 0.2193, 0.7168], ["O", 0.457, 0.2644, 0.457], ["Sc", 0.2182, 0.2609, 0.8081], ["O", 0.9747, 0.6451, 0.9692], ["O", 0.583, 0.2909, 0.819], ["Sc", 0.5302, 0.7734, 0.9943], ["O", 0.6472, 0.635, 0.2977], ["Zr", 0.0626, 0.5152, 0.8562], ["O", 0.7767, 0.9072, 0.6078], ["O", 0.1265, 0.8144, 0.1179], ["O", 0.8869, 0.7259, 0.276], ["O", 0.3309, 0.7569, 0.3345], ["O", 0.3623, 0.9964, 0.8004], ["O", 0.8911, 0.4328, 0.9303], ["Sc", 0.7245, 0.7987, 0.2139], ["Sc", 0.1424, 0.7781, 0.5195], ["Sc", 0.578, 0.5293, 0.1563], ["O", 0.9689, 0.025, 0.3239], ["O", 0.7488, 0.1656, 0.4126], ["O", 0.7714, 0.1893, 0.9681], ["O", 0.4512, 0.2032, 0.2322], ["Sc", 0.9081, 0.8657, 0.4246], ["O", 0.2798, 0.8791, 0.5752], ["Sc", 0.6699, 0.0327, 0.0284], ["Zr", 0.3018, 0.5693, 0.3561], ["O", 0.1627, 0.1617, 0.2649], ["O", 0.9634, 0.7447, 0.5695], ["O", 0.098, 0.0555, 0.0502], ["O", 0.8195, 0.7253, 0.7734], ["Sc", 0.3023, 0.0618, 0.634], ["Sc", 0.4809, 0.017, 0.2247], ["O", 0.5884, 0.6679, 0.8513], ["Zr", 0.3144, 0.2644, 0.347], ["Sc", 0.537, 0.4844, 0.8409], ["Sc", 0.4218, 0.2533, 0.0584], ["O", 0.2508, 0.1272, 0.4681], ["Sc", 0.5177, 0.0839, 0.8061], ["Sc", 0.8199, 0.2973, 0.5162], ["O", 0.6524, 0.122, 0.1984], ["Sc", 0.077, 0.117, 0.446], ["O", 0.9179, 0.0104, 0.8239], ["O", 0.203, 0.5966, 0.19], ["Sc", 0.0229, 0.657, 0.1499], ["Zr", 0.7607, 0.3229, 0.8394], ["O", 0.0032, 0.2563, 0.53], ["O", 0.1754, 0.6464, 0.7697], ["O", 0.9036, 0.4759, 0.4744], ["O", 0.4843, 0.0868, 0.0044], ["Sc", 0.5611, 0.5387, 0.4774], ["Sc", 0.8045, 0.5509, 0.3325], ["O", 0.4074, 0.6307, 0.5158], ["O", 0.1578, 0.1232, 0.708], ["Sc", 0.1348, 0.2512, 0.0973], ["O", 0.6886, 0.4571, 0.0049], ["O", 0.2759, 0.1967, 0.9719], ["Sc", 0.8303, 0.3645, 0.1077], ["Sc", 0.079, 0.4354, 0.5421], ["Zr", 0.3101, 0.5617, 0.6861], ["Sc", 0.8178, 0.0822, 0.2542], ["Sc", 0.5217, 0.2891, 0.6223], ["Sc", 0.3105, 0.502, 0.0469], ["O", 0.3051, 0.9695, 0.1797], ["O", 0.5487, 0.8445, 0.5995], ["O", 0.8201, 0.9719, 0.0988], ["O", 0.1782, 0.6018, 0.5084], ["Sc", 0.6516, 0.8089, 0.7312], ["O", 0.1552, 0.4208, 0.976], ["O", 0.7001, 0.6911, 0.0616], ["Sc", 0.9836, 0.1511, 0.711], ["O", 0.9176, 0.4998, 0.1921], ["O", 0.452, 0.4781, 0.3225], ["O", 0.7353, 0.4997, 0.7643], ["O", 0.4711, 0.4251, 0.0234], ["Sc", 0.9392, 0.0967, 0.9835], ["O", 0.5794, 0.8865, 0.1384], ["O", 0.0042, 0.9924, 0.5719], ["O", 0.5032, 0.9781, 0.3984], ["O", 0.697, 0.3996, 0.2426], ["Zr", 0.1221, 0.9716, 0.2149], ["O", 0.7518, 0.9179, 0.3546], ["O", 0.2837, 0.3463, 0.1612], ["Zr", 0.8471, 0.5935, 0.6259], ["O", 0.3632, 0.5321, 0.8559], ["O", 0.9768, 0.4917, 0.6967], ["O", 0.662, 0.3772, 0.4935], ["O", 0.2134, 0.3998, 0.4108], ["O", 0.6182, 0.9308, 0.8689], ["O", 0.4366, 0.6413, 0.1124]]}, "run_times": ["r²SCAN and HSE06 on the channel's crystal in our DFT code (8 atoms): 8 s on 16 vCPUs (Intel Xeon).", "melt and quench of the insulator on the channel with PET-MAD, 10 runs (284 atoms): 745 to 1,424 s each on 16 vCPUs (AMD EPYC, Intel Xeon).", "r²SCAN relaxation of the stack in our DFT code, 10 runs (380 atoms): 248 to 356 s each on 16 vCPUs (AMD EPYC, Intel Xeon).", "melt, quench and vibrations of the glass with PET-MAD, on its energy's gradient, 6 runs (104 atoms): 3,271 to 3,430 s each on 4 vCPUs (AMD EPYC).", "r²SCAN relaxation of the glass in our DFT code, 6 runs (104 atoms): 71 to 165 s each on 16 vCPUs (AMD EPYC, Intel Xeon).", "levels of the glass in our DFT code, once with HSE06 and twice with dielectric-dependent PBE0, 6 runs (104 atoms): 218 to 514 s each on 16 vCPUs (AMD EPYC, Intel Xeon)."]}